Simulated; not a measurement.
{"formula": "CsNpI4", "space_group": "C2/c", "property": "electric field gradients and quadrupole couplings", "method": {"name": "r²SCAN+U (U = 1 eV on Np)", "program": "dft", "known_error": "In our tests on 74 crystals, none a known magnet or with a U, 83 quadrupole couplings lay typically 10% from the measured ones, but small ones can be far off, and in four salts with nearly degenerate d orbitals Fe's Mössbauer splittings were mostly 1.6 to 3 times too large."}, "notes": ["The gradients are for atoms at rest. Vzz is the tensor's principal value of largest size. A coupling is the size of eQVzz/h, for the isotope's tabulated quadrupole moment Q (Stone, IAEA, INDC(NDS)-0833, 2021). A site's number counts its element's sites in the structure's order.", "Spin–orbit coupling is left out, which can move the gradients at and beside Np and I. In our tests it moved some heavy elements' by next to nothing, and Bi's in Bi₂Se₃ by over half.", "The gradients are those of the magnetic state, whose order, uneven filling of the orbitals or slight distortion can give a site a gradient or an asymmetry that the structure's symmetry forbids. Where it makes a site's atoms differ, the largest is given. An NQR line leaves out the hyperfine field of that order, which would split it.", "The remaining notes are on the crystal's structure and ground state.", "The ground state's moments on neptunium are the spins alone, without the orbital moments that spin–orbit coupling brings. The real moments on neptunium, and their order, may be quite different, or they may vanish.", "r²SCAN+U can choose the wrong magnetic order, or give one to a crystal that really has none."], "caution": "Some of these results are doubtful; see the notes after them.", "structure": {"cell": {"a": 11.25, "b": 17.028, "c": 7.996, "beta": 123.54}, "sites": [["Cs", "4e", 0, 0.1351, 0.25], ["Np", "4e", 0, 0.5814, 0.25], ["I", "8f", 0.1571, 0.2921, 0.6789], ["I", "8f", 0.2054, 0.4567, 0.2142]], "relaxed_in": "r²SCAN+U (U = 1 eV on Np)", "starting_structure": "a calculated one from the Alexandria database"}, "values": {"sites": {"Cs": {"Vzz_1e21_V_per_m2": -4.3, "asymmetry": 0.17, "isotope": "133Cs", "quadrupole_coupling_size_MHz": 0.356, "highest_NQR_line_MHz": 0.076}, "Np": {"Vzz_1e21_V_per_m2": null}, "I1": {"Vzz_1e21_V_per_m2": 13.4, "asymmetry": 0.52, "Vzz_axis": "towards a neighbouring Np", "isotope": "127I", "quadrupole_coupling_size_MHz": 223, "highest_NQR_line_MHz": 64.0}, "I2": {"Vzz_1e21_V_per_m2": -14.7, "asymmetry": 0.26, "Vzz_axis": "at 88° to its shortest bond (to Np)", "isotope": "127I", "quadrupole_coupling_size_MHz": 244, "highest_NQR_line_MHz": 72.2}}}, "ground_state": {"method": "r²SCAN+U", "program": "dft", "energy_above_hull_meV_per_atom": 34, "magnetic_order": "ferromagnetic", "kind_of_order_is_decided_in_this_method": false}, "notes_on_the_results": {"notes": ["In 10²¹ V/m², Vzz comes out as −11.6 (asymmetry 0.94) at Np. That isn't given as a value, since the f shell may be partly filled, and this calculation can't be relied on for which of its orbitals are filled.", "By Löwdin's projections, I1's p orbital along the axis of Vzz holds 1.69 electrons, and the two across it 1.82 each on average; I2's p orbital along the axis of Vzz holds 1.84 electrons, and the two across it 1.74 each on average. These counts move charge from anions to cations, so they compare only between sites with like neighbours, and to about 0.03 electron. In our tests an imbalance of under 0.2 electron followed the gradient poorly.", "Where the asymmetry is near 1, Vzz's sign and axis say little.", "The remaining notes are on the crystal's structure and ground state.", "The magnetic order is undecided, since the lowest states are too close to rank with confidence.", "The electrons with a U may settle in several states, and this is the lowest that a search found in this cell."]}, "run_times": {"this_property": ["r²SCAN+U single point with electric field gradients (12 atoms, 80 k-points, spin-polarised): 71 s on 16 vCPUs (Intel Xeon).", "r²SCAN+U single point (12 atoms, 80 k-points, spin-polarised): 2.0 min on 16 vCPUs (Intel Xeon).", "Together these used 51 vCPU-minutes."]}}